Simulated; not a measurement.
{"formula": "Sc5IrPt2", "space_group": "Pbam", "property": "orbital make-up of the electronic states", "method": {"name": "r²SCAN, with Löwdin's projections of the states", "program": "our DFT code", "known_error": "In our tests on 61 crystals, our DFT code and VASP agreed within 0.05 eV on a centre and 1 point on a share nine times in ten, but another choice of orbitals often changes a share by 10 to 60% of itself, and typically moves a centre by 0.1 eV, or by 0.3 for an early metal's d and 0.7 for a metal's p."}, "notes": ["Our DFT code projects the states on free atoms' orbitals, made orthogonal by Löwdin's method, and our own script averages over energy, so counts and shares are approximate.", "A shell's centre is the mean energy of the middle 80% of its filled states, over all its element's atoms, and its marks are the means around their 10% and 90% points. Its count includes its share of the bonds, so a formally empty shell has one too.", "Energies are from the Fermi level, and states are counted down to −12 eV, or −17 for Sc 3d. A shell may have gaps between its marks, so its centre is a mean and needn't be a level. Weight in a distant band can pull a mark far out, and the centre too.", "Densities of states are of both spins, and are converged to about 5%, except beside narrow peaks and in dips. Those at the Fermi level are averaged over about 0.1 eV, so beside a steep edge they take in its tail.", "The rest of the states lies in shells that aren't named, such as most elements' outer s, or in no orbital, as between the atoms. Most metals' empty p shells aren't projected on, so their neighbours' counts and shares take in part of that weight.", "The d shell of Sc is wide enough to take in part of the neighbours' states, so its weight in the filled states and at the Fermi level can be too high.", "These states are calculated without spin–orbit coupling, which would split Ir 5d and Pt 5d."], "structure": {"cell": {"a": 6.241, "b": 11.012, "c": 4.508}, "sites": [["Sc", "2a", 0, 0, 0], ["Sc", "4g", 0.1516, 0.2832, 0], ["Sc", "4h", 0.1741, 0.5999, 0.5], ["Ir", "2c", 0, 0.5, 0], ["Pt", "4h", 0.0842, 0.8485, 0.5]], "relaxed_in": "r²SCAN", "starting_structure": "a calculated one from the Alexandria database"}, "values": {"filled_shells": {"Sc 3d": {"electrons_per_atom": 1.8, "centre_eV": -2.26, "lower_mark_eV": -4.4, "upper_mark_eV": -0.3}, "Ir 5d": {"electrons_per_atom": 8.2, "centre_eV": -3.02, "lower_mark_eV": -3.9, "upper_mark_eV": -2.3}, "Pt 5d": {"electrons_per_atom": 9.0, "centre_eV": -3.69, "lower_mark_eV": -4.4, "upper_mark_eV": -2.7}}, "states_at_the_fermi_level_per_eV_per_atom": 0.65, "mean_states_per_eV_per_atom_in_ranges_from_the_fermi_level": {"−1.5 to 0 eV": 0.53, "−0.3 to 0 eV": 0.7, "0 to 0.3 eV": 0.69, "0 to 1.5 eV": 1.0}, "shares_at_the_fermi_level_percent": {"Sc 3d": 63, "Pt 5d": 6, "Ir 5d": 3, "the rest": 28}, "states_at_the_fermi_level_per_eV_per_atom_of_its_element": {"Sc 3d": 0.66, "Ir 5d": 0.14, "Pt 5d": 0.16}}, "ground_state": {"method": "r²SCAN", "program": "our DFT code", "energy_above_hull_meV_per_atom": 43, "magnetic_order": "none"}, "notes_on_the_results": {"notes": ["Within 1.5 eV of the Fermi level the density of states, per eV and atom and averaged over about 0.1 eV, is highest (1.61) at the upper end of that range. Within 1.5 eV of the Fermi level it is lowest (0.34) at −1.35 eV."]}, "run_times": {"this_property": ["Our DFT code, r²SCAN single point with density of states (16 atoms, 192 k-points, 990-point k-mesh for the density of states): 58 s on 16 vCPUs (AMD EPYC)."]}}